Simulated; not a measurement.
{"formula": "KCuO", "space_group": "I4/mmm", "property": "refractive index and optical absorption", "method": {"name": "r²SCAN by independent particles, moved to HSE06's gap, without excitons, local fields, phonons or spin–orbit coupling", "program": "dft", "known_error": "In our tests on 54 crystals with direct gaps over 1.2 eV, it missed the refractive index measured below the gap by 3% on average, while Abbe numbers were about a quarter too high, and absorption near the edge was often only half the measured."}, "notes": ["The onsets share the error of HSE06's gap. In our tests on 80 compounds of Cu or Ag, HSE06 missed the measured gap by 0.35 eV on average, and was usually too narrow.", "The remaining notes are on the crystal's structure and ground state.", "r²SCAN puts Cu's and Ag's filled d levels too high, so such a compound's gap is typically 0.8 to 1.5 eV too narrow, and can close."], "values": {"refractive_index_at_long_wavelengths": 1.88, "electronic_permittivity": 3.52, "refractive_index_at_589_nm": 1.97, "refractive_index_at_589_nm_by_polarisation": {"across c": 2.02, "along c": 1.86}, "birefringence_at_long_wavelengths": 0.124, "birefringence_at_589_nm": 0.165, "abbe_number": 12, "onset_of_direct_absorption_at_1_per_μm_eV": 3.1, "onset_above_band_gap_eV": 0.2, "onset_of_direct_absorption_at_10_per_μm_eV": 3.95, "direct_absorption_at_589_nm_per_μm": 0, "efficiency_of_an_ideal_solar_cell_0.5_μm_thick_by_direct_absorption_percent": 3.3}, "structure": {"cell": {"a": 9.246, "c": 5.487}, "sites": [["K", "8i", 0.3105, 0, 0], ["Cu", "8h", 0.3609, 0.3609, 0], ["O", "8j", 0.2218, 0.5, 0]], "relaxed_in": "r²SCAN", "starting_structure": "a measured one from the Crystallography Open Database"}, "ground_state": {"method": "r²SCAN", "program": "dft", "energy_above_hull_meV_per_atom": 0, "magnetic_order": "none"}, "notes_on_the_results": {"notes": ["Every transition is moved up by 1.22 eV, which makes the least direct gap 2.92 eV, as in HSE06. The band gap in HSE06 is 2.90 eV, and without phonons nothing is absorbed between the two.", "The transition across r²SCAN's least direct gap, at Γ, is forbidden or nearly so: its Kane energy 2|p|²/m is under 0.01 eV. The first transition at that point whose mean Kane energy is 1 eV or more lies 0.18 eV higher.", "Some polarisation reaches 1 per μm at 3.09 eV, and at 3.71 eV all of them do, a spread of 0.62 eV. By axis, it is first reached at 3.09 eV across c and 3.71 eV along c.", "Up to 10 eV, the mean ε₂, smoothed, has peaks of 4.5 at 5.2 eV and 3.2 at 8.1 eV.", "Sunlight (AM1.5G) offers 2.5 mA/cm² above the band gap of 2.90 eV, of which a film 500 nm thick on a mirror, with no reflection at its front, absorbs 1.4. With only the radiative loss of a perfect absorber with that gap, a film's efficiency would be 3.3%."]}, "run_times": {"this_property": ["HSE06 single point with band energies (12 atoms, 45 k-points, bands at 7 k-points): 27 s on 16 vCPUs (AMD EPYC).", "r²SCAN single point with independent-particle optics, 2 runs (12 atoms, 81 k-points): 10 s (1 k-point for the optics, 20 empty bands) and 99 s (46 empty bands) on 4 vCPUs (AMD EPYC).", "Together these used 14 vCPU-minutes."]}}